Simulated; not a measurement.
{"material": "amorphous SiO₂/largely crystalline HfO₂ with an oxide layer of Ac, at 10.9×10¹⁴ cations/cm²", "family": "thinner and thicker dipole layers between amorphous silica and largely crystalline hafnia", "design": {"dopant": "Ac", "codopant": null, "share": 50, "cations": 12}, "added_cations_1e14_per_cm2": {"Ac": 10.88}, "method": "Learned potentials made this structure. NEP89 quenched the two films, and PET-MAD relaxed them, and then, with every mass set to 25 u, melted the middle of the stack at 5000 K, held it at 3200 K for 4.5 ps, cooled it to 1400 K in 9 ps and then to 100 K, and relaxed it. r²SCAN at 500 eV (PAW, Γ point, dipole correction) then relaxed it for up to 12 steps, towards 0.12 eV/Å. Atoms tagged 0 stayed where the potentials put them, and those tagged 2 moved as one body. The undoped stacks' and crystalline oxides' values were calculated beforehand in the DFT code, with the same PAW files. A threshold shift is the vacuum step of a blank, which is the same stack with a layer of HfO₂, less this stack's. The blank's layer has as many cations as this one. What HSE06 adds to the blank is taken from a blank with eight. No cell was tested for whether bonds still join the silica to the hafnia.", "check_against_measurements": "At this dose the method failed its check. With La, Al and Y, mean shifts from the blank were 0.37 V off, where predicting no shift gives 0.29, though the three came out in the measured order. From the stack with no layer, which wasn't the check's zero, they were 0.20 V off. The measured values were interpolated or scaled from other doses, and the other elements and quantities are unchecked at this one. No measured shift was compared for Ac.", "limits": "There is no silicon channel, gate metal or fixed charge, and the layer was put at the interface by hand. The potentials have no explicit long-range electrostatics. PET-MAD's energies favour large dipoles more than r²SCAN's do, so it probably exaggerates differences between layers. The slab's free faces can set its gap. The melt's height is fixed by an assumed volume for each oxide, which the added thickness mostly repeats.", "note": "This is one small glass. Its step scatters from glass to glass by 0.6 to 1.2 V, depending on the layer, so only the mean of many is a prediction. A state's shares are as the DFT code divides it among the atoms, and another division would give other shares.", "zero_of_the_shifts": "The blank only adds HfO₂ to HfO₂, which should shift nothing, yet its vacuum step lies 0.41 ± 0.05 V from that of the stack with no layer, for an unknown cause. So the zero of these shifts is unsure by about that much, and those from the blank were mostly more negative than the measured ones.", "threshold_shift_of_all_cells_V": {"mean": -0.761, "standard_error": 0.081, "cells": 127, "mean_from_the_stack_with_no_layer": -0.349}, "r2SCAN": {"vacuum_step_hafnia_less_silica_eV": -1.682, "slab_gap_eV": 3.927, "highest_filled_state_shares": {"O": 0.89, "Si": 0.04, "Hf": 0.0, "Ac": 0.07}, "lowest_empty_state_shares": {"O": 0.43, "Si": 0.0, "Hf": 0.54, "Ac": 0.02}, "threshold_shift_V": 0.324, "largest_force_left_eV_per_angstrom": 0.079, "dopants": {"Ac": {"effective_coordination_number": 6.12, "oxygen_bond_angstrom": 2.551, "share_of_its_oxygens_on_Si": 0.41, "share_of_its_oxygens_on_Hf": 0.59}}, "Si_O_Si_bridges": 40, "oxygens_on_one_Si": 16, "O_O_bonds": 0}, "structure_from_the_learned_potentials": {"cell_angstrom": [10.5, 10.5, 31.0], "elements": "O Si O Si O O O Si Si Si Si O O O O O O O Si O O O O O O O O Si Si O O O Si Si Si Si O O O O O Si O Si Si O O Si O O O Si Si Si O O Si O O O O O O O O O O Si Si O O Si O O O O Hf O Hf O Hf O O O O O O O Hf O O O O Hf O Hf Hf Hf Hf Hf O O O O O O O O Hf Hf O O O O O O O O Hf Hf O O Hf O Hf O O Hf O Hf O Hf O O Hf O Hf O Hf Hf O Hf O O O Ac O O O Ac Ac Ac O O Ac O O O Ac O Ac O O Ac Ac Ac O O O O O Ac Ac O", "tags": "111000110111011110001100110111010010110011110001111000000001000001000001122112111111121221121221221122221211112111222112122222222112112122121122111111111111111111111111111111", "positions_angstrom": [[5.409, 5.184, 13.975], [4.945, 3.974, 12.977], [6.293, 2.869, 9.321], [8.991, 2.382, 6.167], [5.299, 9.043, 7.066], [9.316, 6.219, 5.081], [3.212, 1.997, 10.311], [9.208, 2.232, 10.984], [4.609, 7.704, 7.649], [0.365, 4.527, 10.151], [6.079, 1.06, 14.355], [1.703, 10.449, 10.151], [9.418, 9.768, 7.429], [8.184, 8.608, 14.112], [7.065, 5.417, 9.606], [2.209, 7.86, 10.586], [4.447, 4.944, 9.424], [3.86, 3.095, 7.954], [1.38, 1.75, 6.526], [6.755, 5.609, 5.074], [0.63, 4.929, 11.701], [4.561, 7.868, 9.268], [10.026, 8.776, 5.08], [5.055, 3.831, 5.815], [10.481, 2.917, 10.172], [8.353, 1.306, 9.966], [8.08, 2.36, 7.521], [3.856, 8.015, 10.701], [0.811, 3.969, 15.426], [4.071, 9.426, 11.523], [10.437, 7.407, 7.279], [3.359, 4.045, 12.818], [5.292, 5.45, 5.747], [2.692, 6.386, 6.098], [2.691, 0.954, 9.238], [8.342, 5.941, 8.707], [8.378, 3.459, 11.56], [9.738, 5.462, 9.446], [0.071, 2.704, 6.44], [8.96, 0.892, 5.463], [1.855, 4.508, 9.486], [1.04, 9.059, 10.682], [1.465, 3.916, 16.92], [4.029, 9.863, 13.131], [9.948, 10.167, 5.93], [8.339, 5.241, 7.266], [8.464, 3.611, 5.248], [7.315, 1.709, 8.774], [2.986, 0.496, 13.565], [0.614, 9.075, 12.234], [5.742, 4.142, 11.577], [4.161, 2.634, 6.432], [5.199, 0.071, 7.581], [8.218, 5.172, 5.647], [0.951, 0.298, 5.928], [2.693, 2.35, 5.761], [10.4, 7.28, 5.648], [2.547, 5.174, 7.191], [3.906, 0.121, 8.56], [10.336, 8.643, 9.689], [8.208, 7.57, 8.548], [5.4, 6.366, 7.114], [3.919, 6.022, 5.064], [6.625, 0.3, 8.289], [1.715, 1.569, 8.089], [5.494, 2.599, 13.799], [4.995, 1.237, 6.455], [9.597, 8.398, 8.278], [3.162, 4.442, 8.519], [3.12, 7.67, 6.992], [1.366, 6.71, 5.246], [5.888, 4.325, 9.939], [8.929, 6.407, 17.658], [1.776, 9.812, 25.932], [1.777, 6.314, 25.936], [8.371, 1.666, 20.647], [5.081, 4.674, 21.865], [1.774, 2.812, 25.932], [8.395, 10.309, 19.727], [0.475, 6.648, 22.15], [4.426, 1.101, 21.615], [2.227, 8.613, 18.286], [0.068, 2.761, 22.253], [3.432, 5.87, 21.521], [10.314, 8.298, 15.768], [4.181, 4.565, 23.923], [7.986, 9.393, 21.729], [9.43, 4.57, 23.921], [2.926, 8.063, 25.508], [5.213, 9.724, 22.16], [0.554, 9.702, 22.295], [9.434, 8.062, 23.923], [5.606, 10.413, 13.268], [2.923, 1.063, 25.505], [6.702, 1.065, 24.119], [4.006, 6.141, 19.28], [0.34, 9.812, 24.403], [5.591, 6.314, 24.407], [6.392, 8.237, 21.216], [9.619, 8.167, 21.682], [9.427, 1.069, 23.92], [1.456, 4.565, 24.118], [9.467, 9.816, 25.871], [9.465, 2.817, 25.872], [6.117, 5.93, 18.84], [9.469, 6.314, 25.878], [9.736, 3.565, 15.599], [8.161, 6.962, 20.809], [1.819, 10.474, 18.642], [8.612, 3.257, 21.628], [6.706, 4.566, 24.117], [6.956, 4.242, 20.816], [5.485, 2.736, 22.339], [4.56, 7.901, 20.066], [4.177, 1.064, 23.922], [7.028, 6.314, 25.935], [4.218, 9.815, 25.88], [4.9, 3.32, 17.393], [8.506, 7.43, 15.841], [8.172, 1.065, 25.504], [2.765, 10.467, 20.789], [4.218, 6.312, 25.876], [8.177, 8.063, 25.506], [1.461, 8.064, 24.116], [2.923, 4.562, 25.506], [7.024, 2.816, 25.933], [6.708, 8.063, 24.118], [5.587, 2.815, 24.406], [7.027, 9.813, 25.933], [1.178, 1.078, 21.656], [2.753, 2.336, 21.746], [5.589, 9.813, 24.407], [6.789, 9.142, 19.395], [9.982, 9.085, 19.915], [0.338, 2.815, 24.403], [5.467, 1.38, 19.938], [8.175, 4.565, 25.506], [1.452, 1.064, 24.116], [5.884, 3.105, 19.086], [0.34, 6.315, 24.407], [5.852, 6.473, 22.272], [8.049, 5.586, 19.304], [4.183, 8.07, 23.925], [4.214, 2.814, 25.875], [7.673, 1.279, 14.373], [6.147, 7.557, 13.376], [8.525, 0.558, 17.947], [4.412, 4.186, 19.993], [3.983, 8.486, 14.008], [8.189, 3.648, 13.789], [2.168, 6.254, 12.826], [1.271, 6.771, 17.168], [5.34, 0.678, 15.731], [0.605, 1.316, 19.796], [5.078, 9.173, 17.648], [1.447, 2.808, 14.502], [9.857, 1.405, 12.237], [7.593, 3.794, 18.168], [3.192, 1.934, 16.11], [3.568, 0.531, 18.005], [1.454, 4.573, 21.163], [6.517, 7.78, 16.168], [3.952, 6.575, 17.313], [5.869, 5.318, 16.447], [2.798, 8.206, 21.854], [9.883, 10.125, 14.081], [7.933, 5.879, 14.784], [1.077, 0.878, 17.038], [1.052, 5.481, 14.862], [9.529, 4.315, 20.216], [4.357, 6.868, 11.714], [1.847, 2.184, 12.134], [9.804, 2.498, 17.89], [2.014, 5.848, 19.237]]}, "structure_after_r2SCAN": {"cell_angstrom": [10.5, 10.5, 31.0], "elements": "O Si O Si O O O Si Si Si Si O O O O O O O Si O O O O O O O O Si Si O O O Si Si Si Si O O O O O Si O Si Si O O Si O O O Si Si Si O O Si O O O O O O O O O O Si Si O O Si O O O O Hf O Hf O Hf O O O O O O O Hf O O O O Hf O Hf Hf Hf Hf Hf O O O O O O O O Hf Hf O O O O O O O O Hf Hf O O Hf O Hf O O Hf O Hf O Hf O O Hf O Hf O Hf Hf O Hf O O O Ac O O O Ac Ac Ac O O Ac O O O Ac O Ac O O Ac Ac Ac O O O O O Ac Ac O", "tags": "111000110111011110001100110111010010110011110001111000000001000001000001122112111111121221121221221122221211112111222112122222222112112122121122111111111111111111111111111111", "positions_angstrom": [[5.651, 5.328, 13.769], [4.903, 4.153, 12.931], [6.282, 2.858, 9.272], [8.991, 2.382, 6.167], [5.299, 9.043, 7.066], [9.316, 6.219, 5.081], [3.267, 2.027, 10.271], [9.233, 2.273, 10.878], [4.609, 7.704, 7.649], [0.358, 4.594, 10.117], [6.06, 1.265, 14.271], [1.677, 10.508, 10.149], [9.418, 9.768, 7.429], [8.136, 9.052, 14.158], [7.065, 5.41, 9.583], [2.232, 7.937, 10.44], [4.466, 4.962, 9.368], [3.86, 3.095, 7.954], [1.38, 1.75, 6.526], [6.755, 5.609, 5.074], [0.59, 4.997, 11.665], [4.613, 7.871, 9.256], [10.026, 8.776, 5.08], [5.055, 3.831, 5.815], [10.484, 2.987, 10.044], [8.386, 1.278, 9.914], [8.08, 2.36, 7.521], [3.864, 8.077, 10.664], [0.625, 4.082, 15.309], [4.105, 9.52, 11.425], [10.437, 7.407, 7.279], [3.322, 4.326, 12.934], [5.292, 5.45, 5.747], [2.692, 6.386, 6.098], [2.701, 0.966, 9.246], [8.342, 5.941, 8.707], [8.339, 3.514, 11.312], [9.76, 5.545, 9.409], [0.071, 2.704, 6.44], [8.96, 0.892, 5.463], [1.875, 4.541, 9.499], [1.053, 9.102, 10.661], [1.227, 3.934, 16.828], [4.001, 10.062, 13.009], [9.948, 10.167, 5.93], [8.339, 5.241, 7.266], [8.464, 3.611, 5.248], [7.317, 1.701, 8.769], [2.932, 0.694, 13.398], [0.697, 8.994, 12.227], [5.671, 4.096, 11.506], [4.161, 2.634, 6.432], [5.199, 0.071, 7.581], [8.218, 5.172, 5.647], [0.951, 0.298, 5.928], [2.693, 2.35, 5.761], [10.4, 7.28, 5.648], [2.547, 5.174, 7.191], [3.906, 0.121, 8.56], [10.326, 8.674, 9.683], [8.208, 7.57, 8.548], [5.4, 6.366, 7.114], [3.919, 6.022, 5.064], [6.625, 0.3, 8.289], [1.715, 1.569, 8.089], [5.346, 2.772, 13.807], [4.995, 1.237, 6.455], [9.597, 8.398, 8.278], [3.162, 4.442, 8.519], [3.12, 7.67, 6.992], [1.366, 6.71, 5.246], [5.885, 4.309, 9.897], [8.755, 6.514, 17.455], [1.673, 9.783, 25.615], [1.674, 6.285, 25.619], [8.293, 1.633, 20.106], [5.004, 4.644, 21.565], [1.672, 2.783, 25.615], [8.34, 10.198, 19.34], [0.356, 6.59, 21.882], [4.336, 1.051, 21.274], [2.322, 8.769, 17.755], [-0.045, 2.693, 21.92], [3.357, 5.795, 21.34], [10.327, 8.411, 15.654], [4.078, 4.536, 23.606], [7.921, 9.37, 21.387], [9.328, 4.541, 23.604], [2.824, 8.034, 25.191], [5.184, 9.725, 21.866], [0.424, 9.693, 21.987], [9.332, 8.033, 23.606], [5.573, 10.651, 13.142], [2.821, 1.034, 25.188], [6.599, 1.036, 23.802], [3.955, 6.171, 18.985], [0.238, 9.783, 24.086], [5.489, 6.285, 24.09], [6.299, 8.214, 20.873], [9.522, 8.131, 21.374], [9.325, 1.04, 23.603], [1.353, 4.536, 23.801], [9.364, 9.787, 25.554], [9.362, 2.788, 25.555], [6.047, 5.99, 18.694], [9.366, 6.285, 25.561], [9.528, 3.792, 15.442], [8.08, 6.925, 20.562], [1.593, 10.536, 18.106], [8.541, 3.156, 21.2], [6.603, 4.537, 23.8], [6.875, 4.168, 20.528], [5.385, 2.687, 22.032], [4.46, 7.928, 19.792], [4.074, 1.035, 23.605], [6.925, 6.285, 25.618], [4.115, 9.786, 25.563], [4.797, 3.471, 17.121], [8.444, 7.75, 15.681], [8.07, 1.036, 25.187], [2.695, 10.417, 20.558], [4.115, 6.283, 25.559], [8.074, 8.034, 25.189], [1.358, 8.035, 23.799], [2.821, 4.533, 25.189], [6.922, 2.787, 25.616], [6.605, 8.034, 23.801], [5.485, 2.786, 24.089], [6.924, 9.784, 25.616], [1.121, 1.025, 21.277], [2.659, 2.32, 21.434], [5.486, 9.784, 24.09], [6.702, 9.099, 19.066], [9.946, 8.983, 19.58], [0.236, 2.786, 24.086], [5.329, 1.346, 19.582], [8.072, 4.536, 25.189], [1.35, 1.034, 23.799], [5.743, 3.109, 18.777], [0.238, 6.286, 24.09], [5.784, 6.444, 21.962], [7.963, 5.589, 19.042], [4.08, 8.041, 23.608], [4.112, 2.785, 25.558], [7.63, 1.593, 14.296], [6.198, 7.868, 13.278], [8.55, 0.33, 17.54], [4.287, 4.185, 19.702], [3.932, 8.725, 13.933], [8.092, 3.947, 13.514], [2.012, 6.604, 12.822], [1.125, 6.832, 17.015], [5.318, 0.805, 15.629], [0.539, 1.31, 19.425], [4.862, 9.316, 17.326], [1.211, 2.907, 14.368], [9.917, 1.531, 12.144], [7.447, 3.832, 17.883], [3.147, 2.155, 15.795], [3.303, 0.79, 17.726], [1.395, 4.521, 20.821], [6.361, 7.896, 15.932], [3.856, 6.503, 17.057], [5.954, 5.456, 16.227], [2.645, 8.116, 21.492], [10.033, 10.451, 14.174], [8.051, 6.279, 14.484], [0.828, 0.827, 16.489], [1.002, 5.578, 14.788], [9.46, 4.257, 19.845], [4.288, 6.956, 11.725], [1.834, 2.491, 12.013], [9.567, 2.497, 17.585], [1.948, 6.199, 19.187]]}, "run_times": ["melt and quench of 2 cells with the learned potential PET-MAD, 64 runs (174 atoms): 2,699 to 5,147 s each on 4 vCPUs (AMD EPYC, Intel Xeon).", "r²SCAN relaxation, 128 runs (174 atoms): 419 to 4,135 s each on 16 vCPUs (AMD EPYC, Intel Xeon).", "a step, with no result as it stopped with an error, 8 runs: 7 to 9 s each on 16 vCPUs (AMD EPYC, Intel Xeon)."]}